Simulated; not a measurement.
{"formula": "AgGaS2", "space_group": "I-42d", "property": "each d shell's own U and V, and the gap and moments with them", "method": {"name": "linear response for U and V in r²SCAN, starting from the crystal as relaxed in r²SCAN", "program": "dft", "settings": {"element": "Ag"}, "run_in": "r²SCAN+U+V", "as_run": ["Linear response in the DFT code, in r²SCAN, gives this crystal no U. Ag has a full d shell, with every orbital at least 98% filled, and a full shell barely responds to a shift of its levels, so that a U from it would mean nothing."], "in_general": "U, the repulsion within a d shell, and V, that with the ligands' p shells, come from their occupations' response to shifted levels, self-consistently in r²SCAN, on the ground state's structure and magnetic order. A U belongs to its functional and orbitals, here the 2+ ions'. Gaps missed measured ones by 0.4 eV on average in chlorides, bromides and chalcogenides, and 1 in oxides. MnF₂'s is over 3 eV too narrow. The DFT code calculates the states, their responses and each U and V. Our own scripts take means, gaps and orbitals' shares from its outputs, and the middle of any V that it gives only as a range."}, "values": {"mean_U_by_linear_response_in_r²SCAN_in_eV": null, "mean_V_to_the_ligands_by_linear_response_in_r²SCAN_in_eV": null, "band_gap_by_r²SCAN+U+V_in_eV": null, "band_gap_by_r²SCAN+U_with_its_own_U_and_no_V_in_eV": null, "largest_moment_of_an_atom_by_r²SCAN+U+V_in_μB": null}, "structure": {"cell": {"a": 5.758, "c": 10.384}, "sites": [["Ag", "4a", 0, 0, 0], ["Ga", "4b", 0, 0, 0.5], ["S", "8d", 0.2894, 0.25, 0.125]], "relaxed_in": "r²SCAN", "starting_structure": "a measured one from the Crystallography Open Database"}, "notes_on_the_results": {"notes": ["Linear response in the DFT code, in r²SCAN, gives this crystal no U. Ag has a full d shell, with every orbital at least 98% filled, and a full shell barely responds to a shift of its levels, so that a U from it would mean nothing."]}, "run_times": {"this_calculation": ["r²SCAN+U+V ground state (8 atoms, 2×2×2 k-mesh): 7 s on 4 vCPUs (Intel Xeon)."]}}